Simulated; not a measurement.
{"formula": "CsYSnTe3", "space_group": "P2_1/m", "property": "relaxed structure and formation energy", "method": {"name": "r²SCAN+rVV10", "program": "dft"}, "notes": ["A learned potential took the relaxation's first steps, and DFT finished it. No distortion of lower symmetry was looked for, except any that an order of spins or orbitals brings, so the crystal may be unstable against one.", "The values with spin–orbit coupling rest on a further run, with no atom moved. All the others leave it out.", "The hull is built from a list of measured and predicted phases of these elements, in the same method. Most of those were relaxed by a learned potential and then loosely by DFT, which in a few left the potential's cell as it was.", "In our tests the cohesive energies of 22 transition metals missed by 0.4 eV per atom on average, and a compound carries its elements' errors in proportion.", "A label such as Te1 counts that element's sites, in the structure's order.", "Our list of phases has no other structure of this formula, so none was compared.", "Without spin–orbit coupling, a narrow gap in r²SCAN+rVV10 of a compound of Sb, Te, Hg or Tl can be too wide as well as too narrow.", "With spin–orbit coupling a gap in r²SCAN+rVV10 is usually too narrow, so it needn't be nearer the real one than the gap without."], "values": {"formation_energy_eV_per_atom": -1.204, "energy_above_hull_meV_per_atom": 6, "cohesive_energy_eV_per_atom": 3.89, "band_gap_eV": 1.13, "gap_is_direct": false, "least_direct_gap_eV": 1.14, "density_g_per_cm3": 4.99, "volume_Å3_per_atom": 40.12, "magnetic_order": "none", "formation_energy_with_spin_orbit_eV_per_atom": -1.196, "band_gap_with_spin_orbit_eV": 1.01, "least_direct_gap_with_spin_orbit_eV": 1.01, "dimensions_of_bonding": 3, "is_polar": false, "nearest_neighbours_Å": {"Sn–Te": 2.84, "Y–Te": 3.04, "Cs–Te": 3.78}, "neighbours": {"Cs": "7 Te at 3.78 to 4.08 Å and 1 Sn at 3.84 Å", "Y": "6 Te at 3.04 to 3.14 Å [YTe₆ octahedron]", "Sn": "3 Te (1 at 2.84 and 2 at 2.98 Å) and 2 Sn at 3.22 Å [SnTe₃, with angles of 96 and 99°]", "Te1": "1 Sn at 2.84 Å, 2 Y at 3.12 Å and 2 Cs at 3.90 Å", "Te2": "3 Y (1 at 3.04 and 2 at 3.06 Å) and 2 Cs at 3.78 Å", "Te3": "2 Sn at 2.98 Å, 1 Y at 3.14 Å and 3 Cs (1 at 3.95 and 2 at 4.08 Å)"}, "lowest_mixture_of_other_formulas": [{"formula": "CsYTe2", "space_group": "P6_3/mmc", "share_of_atoms": 0.667, "formation_energy_eV_per_atom": -1.673, "structure_is_by_analogy": true}, {"formula": "SnTe", "space_group": "Fm-3m", "share_of_atoms": 0.333, "formation_energy_eV_per_atom": -0.283, "structure_is_from": "the Materials Project"}], "energy_above_that_mixture_meV_per_atom": 6}, "structure": {"cell": {"a": 9.72, "b": 4.41, "c": 12.057, "beta": 111.34}, "sites": [["Cs", "2e", 0.2224, 0.25, 0.2711], ["Y", "2e", 0.6296, 0.25, 0.1557], ["Sn", "2e", 0.1276, 0.25, 0.5539], ["Te", "2e", 0.1278, 0.25, 0.7891], ["Te", "2e", 0.6039, 0.25, 0.8965], ["Te", "2e", 0.6579, 0.25, 0.4233]], "relaxed_in": "r²SCAN+rVV10", "before_relaxation": {"source": "a calculated one from the Alexandria database", "space_group": "P2_1/m", "cell": {"a": 9.905, "b": 4.465, "c": 12.25, "beta": 111.2}, "sites": [["Cs", "2e", 0.2242, 0.25, 0.2699], ["Y", "2e", 0.6313, 0.25, 0.1532], ["Sn", "2e", 0.1283, 0.25, 0.559], ["Te", "2e", 0.1296, 0.25, 0.7937], ["Te", "2e", 0.5977, 0.25, 0.8948], ["Te", "2e", 0.6604, 0.25, 0.4182]]}}, "notes_on_the_results": {"notes": ["Through its 6 Te, Y shares edges with 4 Y and 2 Sn. Through its 3 Te, Sn shares edges with 2 Y, and corners with 2 Sn (Sn–Te–Sn 96°). That count leaves out Cs.", "The formation energy is relative to bcc Cs, hcp Y (ferromagnetic in r²SCAN+rVV10, unlike the real metal; the moments lower that metal by about 40 meV per Y atom), grey Sn and trigonal Te.", "The relaxed crystal is itself among the listed phases, one from Alexandria.", "No moments survive from a start with parallel spins.", "The band gap is indirect, from a point near k = (0, 0.05, 0) to Γ. At their nearest, the two edges' k-points lie 0.07 Å⁻¹ apart. The least direct gap lies at Γ. Here k is in the reciprocal axes of the conventional cell."], "on_the_method": {"known_error": "On compounds with a large volume per atom in our tests, it missed measured formation enthalpies by 0.06 eV per atom and volumes by 1.7% on average. Its competing phases and elements may have used any of our builds. Put on one zero, their energies agreed within 0.13 meV per atom in nine of ten, but about one magnetic run in fifty ended in another state."}}, "run_times": {"relaxation_and_ground_state": ["The learned potential PET-MAD, first guess at the structure, which DFT may not use (12 atoms): 11 s on 4 vCPUs (AMD EPYC).", "r²SCAN+rVV10 single point, 2 runs (12 atoms): 11 s (16 k-points) and 20 s (18 k-points, spin-polarised) on 4 vCPUs.", "r²SCAN+rVV10 relaxation, 2 runs (12 atoms): 12 s (72 k-points, 4 steps) and 13 s (18 k-points, 8 steps) on 16 vCPUs.", "r²SCAN+rVV10 single point with band energies (12 atoms, 18 k-points, bands at 72 k-points): 12 s on 16 vCPUs (AMD EPYC).", "r²SCAN+rVV10 single point with band energies, 2 runs (12 atoms, 18 k-points): 10 s (bands at 8 k-points) and 14 s (bands at 5 k-points) on 4 vCPUs (Intel Xeon).", "r²SCAN+rVV10+SOC single point with band energies, 2 runs (12 atoms, 16 k-points): 16 s (with a search for the band edges over many further k-points) and 25 s (bands at 14 k-points) on 16 vCPUs.", "Together these used 25 vCPU-minutes."]}}